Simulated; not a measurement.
{"material": "Two layers of ZrSe₂, antiparallel, in a vertical field", "series": ["Two layers of ZrSe₂, antiparallel: the vertical field changes"], "method": "Plane-wave PAW DFT in VASP, for free-standing layers, in r²SCAN+rVV10, rev-vdW-DF2 and LDA at 380 eV and 12×12 k-points. Each method's structures were relaxed with no field or carriers, and their atoms are held, so only the electrons respond. A uniform field is applied across the layers, with a dipole correction. The stated field is the one in the vacuum, which is D/ε₀, and is positive upward. HSE06 gives single points on the r²SCAN+rVV10 structures, at 350 eV and 9×9 k-points. Levels are generalised Kohn–Sham ones, on the mesh and the lines of symmetry, or for HSE06 on its mesh and at the main method's edges and valleys. There is no spin or spin–orbit coupling. Each layer's type of structure is assumed, and it may never have been made in that form. The FFT grids are set by hand, so that compared runs share them, and VASP warns wherever one is under its accurate size.", "definitions": "A stacking's letters are its planes' sites from the bottom, with capitals for the anions and a space between layers. Two layers are parallel if the sites run the same way from the first plane of each to its second. In the eclipsed stacking the facing anions lie over each other, and the hollow ones are a third and two thirds of the cell's long diagonal from it. The bridge lies midway between the hollows. The second hollow is the first's mirror image, and so has these gaps and energies, and the opposite steps, at the opposite fields. The potential's step is the electrostatic potential in the vacuum above less that below, and so is positive where the dipole points up. Here the applied field's own drop is taken out, so the step has the layers' own dipole and the induced one. The screened thickness is the step's slope against the field, which for a uniform slab is its thickness times 1 − 1/ε. A gap is null where it wasn't calculated, or where the vacuum's own levels come near the conduction edge. Each list runs over the stated points.", "known_errors": ["The response to a field wasn't checked against measurements. With no field, r²SCAN+rVV10's steps are 10% off measured ones in bilayers and 20% in thicker stacks, for BN and dichalcogenides. It puts MoS₂'s above those of WS₂, MoSe₂ and WSe₂, where the one study of all four puts it lowest.", "With the atoms held, the lattice's own response is missing.", "Band edges and gaps weren't checked against measurements. These methods' gaps, HSE06's included, are usually under a free layer's quasiparticle gap."], "doubts": ["Some of these results are doubtful; see the notes after them."], "fields_V_per_nm": [-2, -1, -0.4, 0, 0.4, 1, 2], "first hollow (AbC AcB)": {"potential's_step_mV": {"r²SCAN+rVV10": [-2002.3, -968.9, -349.1, 64.2, 477.7, 1097.8, 2131.8], "LDA": [null, null, -303.1, 120.9, 545.0, 1181.1, 2241.4], "HSE06": [-1994.6, null, null, 55.4, null, null, 2106.2]}, "screened_thickness_A": {"r²SCAN+rVV10": 10.34, "HSE06": 10.25}, "gap_eV": {"r²SCAN+rVV10": [0.554, 0.663, 0.726, 0.763, 0.793, 0.765, 0.664], "LDA": [null, null, 0.1, 0.125, 0.149, 0.178, 0.169], "HSE06": [0.908, null, null, 1.126, null, null, 1.003]}}, "energies_meV_per_cell": {"the bridge over the first hollow (AbC AcB)": {"r²SCAN+rVV10": [12.1, 12.61, 12.89, 13.07, 13.24, 13.49, 13.87], "LDA": [null, null, 11.65, 11.97, 12.29, 12.74, 13.43]}}, "r²SCAN+rVV10_structure_of_the_first_hollow": {"cell_A": [[3.2835, -1.8957, 0.0], [3.2835, 1.8957, 0.0], [0.0, 0.0, 24.0]], "fractional_positions": {"Se": "0.0000 0.0000 0.3033; 0.6667 0.6667 0.4341; 0.0000 0.0000 0.5659; 0.3333 0.3333 0.6967", "Zr": "0.3333 0.3333 0.3687; 0.6667 0.6667 0.6313"}}, "notes_on_the_results": {"doubts": ["In LDA the gap is under 0.1 eV at some points, where charge can cross it, so the values there are rough.", "In LDA the field closes the gap, or nearly, at some points. Those are left out, since the k-points are too few for the charge that then crosses it."]}, "run_times": ["r²SCAN+rVV10 relaxation in VASP, 3 runs (3 to 6 atoms): 80 to 293 s each on 8 vCPUs (AMD EPYC).", "r²SCAN+rVV10 relaxation in VASP (6 atoms): 244 s on 16 vCPUs (AMD EPYC).", "r²SCAN+rVV10 single point and bands in a field in VASP, 6 runs (6 atoms): 72 to 207 s each on 16 vCPUs (AMD EPYC).", "r²SCAN+rVV10 single point and bands in VASP (6 atoms): 137 s on 16 vCPUs (AMD EPYC).", "r²SCAN+rVV10 single point and bands in a field in VASP, 6 runs (6 atoms): 86 to 151 s each on 32 vCPUs (AMD EPYC).", "r²SCAN+rVV10 single point and bands in VASP (6 atoms): 99 s on 32 vCPUs (AMD EPYC).", "rev-vdW-DF2 relaxation in VASP, 3 runs (3 to 6 atoms): 64 to 290 s each on 8 vCPUs (AMD EPYC).", "rev-vdW-DF2 single point and bands in a field in VASP, 6 runs (6 atoms): 75 to 133 s each on 8 vCPUs (AMD EPYC).", "rev-vdW-DF2 single point and bands in VASP (6 atoms): 94 s on 8 vCPUs (AMD EPYC).", "rev-vdW-DF2 single point and bands in a field in VASP, 6 runs (6 atoms): 105 to 156 s each on 16 vCPUs (AMD EPYC).", "rev-vdW-DF2 single point and bands in VASP (6 atoms): 88 s on 16 vCPUs (AMD EPYC).", "LDA relaxation in VASP, 3 runs (3 to 6 atoms): 53 to 390 s each on 8 vCPUs (AMD EPYC, Intel Xeon).", "LDA single point and bands in a field in VASP, 6 runs (6 atoms): 67 to 104 s each on 8 vCPUs (AMD EPYC).", "LDA single point and bands in VASP (6 atoms): 79 s on 8 vCPUs (AMD EPYC).", "LDA single point and bands in a field in VASP, 6 runs (6 atoms): 86 to 131 s each on 16 vCPUs (AMD EPYC).", "LDA single point and bands in VASP (6 atoms): 107 s on 16 vCPUs (AMD EPYC).", "HSE06-D3(BJ) single point in VASP, 3 runs (6 atoms): 323 to 414 s each on 32 vCPUs (AMD EPYC, Intel Xeon)."]}